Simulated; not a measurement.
{"formula": "SiTe2", "space_group": "I-42d", "property": "surface energy and band edges", "of": {"face": "(0 0 1)", "termination": "half a plane of Te, with Si at 1.24 Å beneath it as cut"}, "method": {"name": "r²SCAN+rVV10 on a slab, with HSE06 for the band edges that are marked so", "program": "dft", "known_error": "In our tests on ten faces, ionisation energies were on average 0.4 eV off in HSE06 and 0.8 in r²SCAN, and up to 1.1 and 1.7 too low (MgO), and seven faces' affinities 0.3 and 0.4 eV off on average, and up to 0.9 and 1.2; the surface energy is untested."}, "notes": ["The band edges are the crystal's own, and leave out the face's states in the gap.", "The cut leaves half of one plane on each side, and a face that ends in a whole plane can have very different values.", "The cut breaks 5.0 Si–Te (2.52 Å) bonds per nm², for the two new faces together.", "The slab is bare and stoichiometric. A learned potential (PET-OMat) chose its cut and starting positions, from which r²SCAN+rVV10 relaxed it, with its middle held. A reconstruction may have been missed.", "The remaining notes are on the crystal's structure and ground state.", "Without spin–orbit coupling, a narrow gap in r²SCAN+rVV10 of a compound of Sb, Te, Hg or Tl can be too wide as well as too narrow.", "With spin–orbit coupling a gap in r²SCAN+rVV10 is usually too narrow, so it needn't be nearer the real one than the gap without."], "structure": {"cell": {"a": 6.337, "c": 9.912}, "sites": [["Si", "4a", 0, 0, 0], ["Te", "8d", 0.2403, 0.25, 0.125]], "relaxed_in": "r²SCAN+rVV10", "starting_structure": "a calculated one from the Open Quantum Materials Database", "slab": {"atoms": 30, "thickness_A": 24.8, "surface_cell": {"a": 6.34, "b": 6.34, "gamma": 90.0}}}, "values": {"surface_energy_J_per_m2": 0.67, "ionisation_energy_eV": 5.82, "electron_affinity_eV": 4.65, "ionisation_energy_hse06_eV": 6.07, "electron_affinity_hse06_eV": 4.51, "gap_at_face_eV": 1.06, "filled_surface_states_above_valence_top_eV": 0.11, "tensile_surface_stress_averaged_over_directions_N_per_m": 0.1, "outer_atoms_move_out_from_slab_middle_A": {"Te": 0.14}}, "ground_state": {"method": "r²SCAN+rVV10", "program": "dft", "energy_above_hull_meV_per_atom": 3, "magnetic_order": "none"}, "notes_on_the_results": {"notes": ["The values leave out spin–orbit coupling, which takes the crystal's gap from 1.17 to 1.00 eV, and can move both band edges.", "Another cut of this face gives 0.63 J/m², as the mean of its two sides."]}, "run_times": {"this_property": ["The learned potential PET-OMat, first guess at the structure, which DFT may not use (6 atoms): 7 s on 4 vCPUs (AMD EPYC).", "The learned potential PET-OMat, screening and relaxations of candidate slabs, 3 runs (at most 128 atoms): from 38 s (1 face) to 6.5 min (14 faces) on 16 vCPUs (AMD EPYC), summing to 8.0 min.", "r²SCAN+rVV10 relaxation in a fixed cell, 8 runs (cell with vacuum): from 22 s (30 atoms, 9 k-points, 6 steps) to 88 s (48 atoms, 8 k-points, 7 steps) on 16 vCPUs, summing to 6.2 min.", "r²SCAN+rVV10 single point, 12 runs: from 11 s (12 atoms, 105 k-points) to 86 s (30 atoms, 81 k-points, cell with vacuum) on 16 vCPUs, summing to 5.7 min.", "r²SCAN+rVV10 single point, 7 runs: from 9 s (6 atoms, 54 k-points) to 30 s (18 atoms, 9 k-points, cell with vacuum) on 4 vCPUs (Intel Xeon), summing to 2.3 min.", "r²SCAN+rVV10 single point with band energies, 4 runs (cell with vacuum): from 41 s (30 atoms, 9 k-points, bands at 20 k-points) to 88 s (48 atoms, 15 k-points, bands at 14 k-points) on 16 vCPUs (Intel Xeon), summing to 4.5 min.", "r²SCAN+rVV10 single point with band energies (6 atoms, 75 k-points, bands at 1 k-point): 8 s on 4 vCPUs (Intel Xeon).", "HSE06 single point with band energies (6 atoms, 75 k-points, bands at 4 k-points): 25 s on 16 vCPUs (AMD EPYC).", "HSE06 single point, 4 runs (cell with vacuum): from 17 s (18 atoms, 4 k-points) to 4.5 min (36 atoms, 6 k-points) on 16 vCPUs, summing to 6.4 min.", "Together these used 8.5 vCPU-hours.", "These runs were for 4 cuts of its faces together."]}}